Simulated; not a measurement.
{"title": "Ligand's removal by a reducing agent's fragment, on bare Mo(110): first AlMe₂Cl monomer dissociates at its bond to Cl; and in this step the two parts join again and leave", "sort": "ligand's removal by a reducing agent's fragment", "process": "Steps of this sort occur in the reducing step of a metal's deposition. These molecules and this surface are one of many combinations that were calculated for comparison, and need not be a working process.", "equation": "Cl* + AlMe₂* → AlMe₂Cl", "notation": "A star marks what is bound to the surface. Me is methyl.", "surface": "bare Mo(110), carrying the product of AlMe₂Cl → AlMe₂* + Cl*. Its Al atom is bonded to three Mo of the face's own", "molecules": ["AlMe₂Cl, chlorodimethylaluminium (DMAC)"], "series": [{"series": "on several surfaces: first AlMe₂Cl monomer dissociates at its bond to Cl; and in this step the two parts join again and leave", "what_changes": "the surface", "here": "bare Mo(110)"}], "method": {"slab": "The slab was cut from the bulk crystal, with 4 atomic layers. The lowest 2 are held at the bulk's places. The cell has r²SCAN+rVV10's own lattice constants. For this record DFT relaxed all but the 32 held atoms of the slab's 74 (AlMo₆₄C₂H₆Cl), in a periodic cell of 10.89 by 10.89 Å at 109° (1.12 nm²) that is 25 Å high.", "dft": "Plane-wave PAW DFT in our DFT code, with a cutoff of 510 eV (around which the plane waves fade out), a 3×3 mesh of k-points centred on Γ, Gaussian smearing of 0.2 eV and a dipole correction. Each gas is one molecule in a box, at the same cutoff. Structures were converged on r²SCAN+rVV10's own forces, to 0.03 eV/Å unless a doubt says otherwise, by our optimiser, in which a learned potential only chooses the next point. Each energy is then a single point with a search for lower electronic states, magnetic ones included. The values in rev-vdW-DF2 and RPBE are such single points on r²SCAN+rVV10's structures, and not those methods' own minima or saddles. RPBE has no dispersion term, so can put a state that dispersion binds, as it does a large adsorbed molecule, far too high.", "search": "Paths were searched with the potential PET-MAD (PET-MAD-S 1.6, learned from r²SCAN without spin), with D3(BJ) added. From 1 choice of reacting atoms it relaxed 196 poses with the bonds half made, tried to climb from 8 of them to saddles, and drove the bonds from 20 other starts, and found 20 paths, repeats included. A second learned potential made 128 further searches for saddles. 4 of the lowest paths were then tried in DFT. The record gives one that runs downhill from the gas if there is one, and otherwise the lowest, preferring those without side reactions. Each saddle has a negative curvature in DFT, and was followed down on both sides. A lower path, or another reaction altogether, may exist.", "zero_point_terms": "They are harmonic, from the vibrations of 17 atoms at and around the reacting bonds, with all the others held. Each is for r²SCAN+rVV10's own states, and needn't suit a method whose value is between others.", "warnings": "The optimiser's points go through the program's interface for dynamics, which can warn of a trajectory's energy whenever the search jumps to an unrelated structure. A real change of electronic state at a given structure shows against its single point, and is then listed as a doubt."}, "known_errors": ["This sort of step hasn't been checked against measurements. Where 17 of our saddles' energies from the gas were set against experiments, mostly for small molecules on silicon and metals, r²SCAN+rVV10 was off by 0.38 eV on average (70% of their mean size), and too low in 16. On the same structures the error was 0.30 eV (55%) in rev-vdW-DF2, 0.28 eV (51%) in RPBE.", "In 97 random steps of this kind, searched with one potential, a second search with twice the tries found a path more than 0.1 eV lower, or one with no barrier, in 16, where barriers averaged 0.9 eV. Three slower ones hadn't ended, and neither search can find a mechanism that wasn't among its routes.", "On our structures, mostly of non-metals, VASP's single points repeated 133 of r²SCAN+rVV10's barriers to 0.008 eV on average (1% of their mean size), and 159 reaction energies to 0.012 eV (1%). A finer k-mesh moved such values by under 0.01 eV on average (under 1%), and by 0.17 eV at most.", "Energies are electronic ones, extrapolated to no smearing, with no zero-point, thermal or entropy terms and no spin–orbit coupling. They hold for this slab and coverage, and the slab's size wasn't varied for this case."], "doubts": ["Some of these results are doubtful; see the notes after them."], "reacting_bonds": {"site_and_mechanism": "from neighbouring sites", "bonds_to_form": ["Al65–Cl74"], "bonds_free_to_break_or_stay": ["Al65–Mo53", "Al65–Mo56", "Al65–Mo57", "Cl74–Mo49", "Cl74–Mo52", "Cl74–Mo64", "C70–Mo56"]}, "outcome": "One saddle was found on the path. The path's largest rise is from the surface before the step to the products apart.", "values": [{"quantity": "barrier", "definition": "The energy of the saddle less that of the surface before the step.", "eV": {"r²SCAN+rVV10": 0.48, "rev-vdW-DF2": 0.45, "RPBE": 0.4}, "agreement": "The slab's 2 methods with dispersion span 0.03 eV, or 6% of r²SCAN+rVV10's value.", "zero_point_term_to_add_eV": {"r²SCAN+rVV10": 0.0}}, {"quantity": "largest rise", "definition": "Each method's own largest rise from one state to a later one, between the reactants and the products, among the states that it calculated. In r²SCAN+rVV10 it's from the surface before the step to the products apart.", "eV": {"r²SCAN+rVV10": 2.76, "rev-vdW-DF2": 2.47, "RPBE": 1.32}, "agreement": "The slab's 2 methods with dispersion span 0.29 eV, or 11% of r²SCAN+rVV10's value.", "zero_point_term_to_add_eV": {"r²SCAN+rVV10": 0.0}}, {"quantity": "reaction energy", "definition": "The energy of the products apart less that of the surface before the step. It's negative where the step releases energy. The surface after was relaxed from this path's end, and may not be in its lowest form.", "eV": {"r²SCAN+rVV10": 2.76, "rev-vdW-DF2": 2.47, "RPBE": 1.32}, "agreement": "The slab's 2 methods with dispersion agree on the sign, and span 0.29 eV, or 11% of r²SCAN+rVV10's value. RPBE, without dispersion, has the same sign as r²SCAN+rVV10.", "zero_point_term_to_add_eV": {"r²SCAN+rVV10": 0.0}}, {"quantity": "reaction energy before anything leaves", "definition": "The energy of the path's end less that of the surface before the step.", "eV": {"r²SCAN+rVV10": 0.48, "rev-vdW-DF2": 0.45, "RPBE": 0.4}, "agreement": "The slab's 2 methods with dispersion agree on the sign, and span 0.03 eV, or 6% of r²SCAN+rVV10's value. RPBE, without dispersion, has the same sign as r²SCAN+rVV10.", "zero_point_term_to_add_eV": {"r²SCAN+rVV10": 0.0}}, {"quantity": "desorption energy of what leaves", "definition": "The energy of the products apart less that of the path's end. It includes the surface's relaxation afterwards, and no barrier to it was searched for.", "eV": {"r²SCAN+rVV10": 2.28, "rev-vdW-DF2": 2.02, "RPBE": 0.92}, "agreement": "The slab's 2 methods with dispersion agree on the sign, and span 0.26 eV, or 11% of r²SCAN+rVV10's value. RPBE, without dispersion, has the same sign as r²SCAN+rVV10.", "zero_point_term_to_add_eV": {"r²SCAN+rVV10": 0.0}}], "rate_constants": {"about": "log₁₀ of rates in s⁻¹ over one saddle at one site, by harmonic transition-state theory. Each takes its method's energies, and r²SCAN+rVV10's quantum vibrations of the atoms that the zero-point terms cover, with those under 50 cm⁻¹ raised to that. The spread is that of the methods with dispersion. It isn't the whole error, since tunnelling, other paths, anharmonic motion and the other atoms' entropy are left out. None is given where a barrier is too low for the theory, or from a molecule that the method binds by under 3kT. They haven't been checked against measurements, and aren't rates of growth or etching.", "tables": [{"of": "From the surface before the step over the saddle. The products lie above this saddle, so the whole step can be far slower.", "rates": [{"celsius": 100, "log10_per_second": {"r²SCAN+rVV10": 5.7, "rev-vdW-DF2": 6.2, "RPBE": 6.9}, "spread_in_decades": 0.5}, {"celsius": 200, "log10_per_second": {"r²SCAN+rVV10": 7.1, "rev-vdW-DF2": 7.4, "RPBE": 8.0}, "spread_in_decades": 0.3}, {"celsius": 300, "log10_per_second": {"r²SCAN+rVV10": 8.0, "rev-vdW-DF2": 8.3, "RPBE": 8.7}, "spread_in_decades": 0.3}, {"celsius": 400, "log10_per_second": {"r²SCAN+rVV10": 8.6, "rev-vdW-DF2": 8.9, "RPBE": 9.2}, "spread_in_decades": 0.3}]}]}, "notes": ["A separate search over sites and conformers found no product of this equation alone that lies more than 0.05 eV below this path's."], "states": {"about": "All of these are r²SCAN+rVV10's, unless a key names another method. An atom's number is its place in the cell, and a bonded neighbour is any atom within about 1.3 times the sum of the covalent radii, which at a saddle can be a mere contact. Energies count from the surface before the step, with any arriving gas far away. An imaginary wavenumber is from DFT's curvature along a direction that the optimiser's model gave, so its size is a lower limit. Where a molecule has no bound empty level, its LUMO is a state of its box. A d band's centre is taken from 10 eV below the Fermi level to 5 eV above. The dipole is the whole cell's, and is positive where its positive end is on top.", "in_order": [{"state": "the surface before the step", "is": "a minimum", "energy_eV": 0.0, "lengths_Å": {"Al65–Cl74": 4.8, "Al65–Mo53": 2.95, "Al65–Mo56": 2.65, "Al65–Mo57": 2.68, "Cl74–Mo49": 2.57, "Cl74–Mo52": 2.5, "Cl74–Mo64": 2.57, "C70–Mo56": 2.51}, "bonded_neighbours_Å": {"Mo49": "Cl74 2.57, 10 Mo at 2.68 to 3.15", "Mo52": "Cl74 2.50, 10 Mo at 2.63 to 3.18", "Mo53": "10 Mo at 2.66 to 3.18, Al65 2.95", "Mo56": "C70 2.51, 10 Mo at 2.63 to 3.20, Al65 2.65", "Mo57": "10 Mo at 2.63 to 3.20, Al65 2.68", "Mo64": "Cl74 2.57, 10 Mo at 2.66 to 3.15", "Al65": "C66 1.96, C70 2.05, Mo56 2.65, Mo57 2.68, Mo53 2.95, Mo60 3.27", "C70": "H71 1.09, H73 1.10, H72 1.11, Al65 2.05, Mo56 2.51", "Cl74": "Mo52 2.50, Mo49 2.57, Mo64 2.57"}, "bader_charges_e": {"Mo49": 0.1, "Mo52": 0.16, "Mo53": -0.06, "Mo56": 0.09, "Mo57": -0.29, "Mo64": 0.1, "Al65": 1.63, "C70": -0.77, "Cl74": -0.65}, "work_function_eV": 4.43, "d_band_centres_from_the_fermi_level_eV": {"Mo49": -0.41, "Mo52": -0.41, "Mo53": -0.34, "Mo56": -0.44, "Mo57": -0.42, "Mo64": -0.42}, "dipole_e_Å": 0.25}, {"state": "the path's start", "is": "a minimum", "energy_eV": 0.02, "lengths_Å": {"Al65–Cl74": 4.77, "Al65–Mo53": 2.92, "Al65–Mo56": 2.65, "Al65–Mo57": 2.69, "Cl74–Mo49": 2.57, "Cl74–Mo52": 2.5, "Cl74–Mo64": 2.57, "C70–Mo56": 2.5}}, {"state": "the saddle", "is": "a saddle", "energy_eV": 0.48, "lengths_Å": {"Al65–Cl74": 2.39, "Al65–Mo53": 2.72, "Al65–Mo56": 2.78, "Al65–Mo57": 4.11, "Cl74–Mo49": 3.45, "Cl74–Mo52": 2.52, "Cl74–Mo64": 3.14, "C70–Mo56": 2.44}, "angles_deg": {"Mo53–Al65–Cl74": 116, "Mo56–Al65–Cl74": 105, "Mo57–Al65–Cl74": 150, "Mo49–Cl74–Al65": 71, "Mo52–Cl74–Al65": 74, "Mo64–Cl74–Al65": 122}, "imaginary_wavenumber_per_cm": 31, "bonded_neighbours_Å": {"Mo49": "10 Mo at 2.63 to 3.16", "Mo52": "Cl74 2.52, 10 Mo at 2.66 to 3.24, Al65 2.95", "Mo53": "10 Mo at 2.63 to 3.24, Al65 2.72", "Mo56": "H72 2.16, C70 2.44, 10 Mo at 2.71 to 3.20, Al65 2.78", "Mo57": "10 Mo at 2.66 to 3.16", "Mo64": "10 Mo at 2.65 to 3.16", "Al65": "C66 1.96, C70 2.06, Cl74 2.39, Mo53 2.72, Mo56 2.78, Mo52 2.95", "C70": "H73 1.09, H71 1.09, H72 1.12, Al65 2.06, Mo56 2.44", "Cl74": "Al65 2.39, Mo52 2.52"}, "bader_charges_e": {"Mo49": 0.0, "Mo52": 0.14, "Mo53": -0.36, "Mo56": 0.16, "Mo57": -0.06, "Mo64": 0.01, "Al65": 1.98, "C70": -0.76, "Cl74": -0.77}, "work_function_eV": 4.5, "dipole_e_Å": 0.21, "other_bonds_since_the_reactants": "Mo60–Al65 parted"}, {"state": "the path's end", "is": "a minimum", "energy_eV": 0.48, "lengths_Å": {"Al65–Cl74": 2.33, "Al65–Mo53": 2.76, "Al65–Mo56": 2.76, "Al65–Mo57": 4.11, "Cl74–Mo49": 3.63, "Cl74–Mo52": 2.53, "Cl74–Mo64": 3.34, "C70–Mo56": 2.47}, "bonded_neighbours_Å": {"Mo49": "10 Mo at 2.63 to 3.16", "Mo52": "Cl74 2.53, 10 Mo at 2.69 to 3.23, Al65 2.94", "Mo53": "10 Mo at 2.63 to 3.23, Al65 2.76", "Mo56": "H72 2.16, C70 2.47, 10 Mo at 2.73 to 3.18, Al65 2.76", "Mo57": "10 Mo at 2.65 to 3.15", "Mo64": "10 Mo at 2.65 to 3.16", "Al65": "C66 1.96, C70 2.04, Cl74 2.33, Mo53 2.76, Mo56 2.76, Mo52 2.94", "C70": "H73 1.09, H71 1.09, H72 1.12, Al65 2.04, Mo56 2.47", "Cl74": "Al65 2.33, Mo52 2.53"}, "bader_charges_e": {"Mo49": -0.01, "Mo52": 0.14, "Mo53": -0.28, "Mo56": 0.13, "Mo57": -0.05, "Mo64": -0.01, "Al65": 1.97, "C70": -0.77, "Cl74": -0.78}, "work_function_eV": 4.49, "dipole_e_Å": 0.22, "other_bonds_since_the_reactants": "Mo52–Al65 formed, and Mo60–Al65 parted"}, {"state": "the surface after the step", "is": "a minimum", "bonded_neighbours_Å": {"Mo49": "10 Mo at 2.65 to 3.14", "Mo52": "10 Mo at 2.65 to 3.14", "Mo53": "10 Mo at 2.65 to 3.14", "Mo56": "10 Mo at 2.65 to 3.14", "Mo57": "10 Mo at 2.65 to 3.14", "Mo64": "10 Mo at 2.65 to 3.14"}, "bader_charges_e": {"Mo49": -0.07, "Mo52": -0.07, "Mo53": -0.07, "Mo56": -0.07, "Mo57": -0.07, "Mo64": -0.07}, "work_function_eV": 4.74, "dipole_e_Å": 0.08}, {"state": "the leaving gas", "is": "a molecule of AlC₂H₆Cl", "lengths_Å": {"Al65–Cl74": 2.11}, "bonded_neighbours_Å": {"Al65": "C70 1.94, C66 1.94, Cl74 2.11", "C70": "H71 1.09, H72 1.09, H73 1.09, Al65 1.94", "Cl74": "Al65 2.11"}, "bader_charges_e": {"Al65": 2.36, "C70": -0.77, "Cl74": -0.85}, "homo_lumo_gap_eV": {"r²SCAN+rVV10": 5.82}}]}, "structures": {"about": "Positions in Å of the reacting groups and the atoms that hold them, with the vacuum along +z. The slab is periodic in its plane, so two bonded atoms may be printed a cell apart. The minima and saddles are r²SCAN+rVV10's.", "the path's start": "Mo49 3.62 5.15 12.62; Mo52 4.59 2.51 12.61; Mo53 6.38 5.13 12.61; Mo56 7.21 2.58 12.73; Mo57 9.11 5.15 12.58; Mo60 10.02 2.59 12.59; Mo64 1.79 2.59 12.62; Al65 8.01 4.06 14.78; C66 8.34 4.92 16.51; H67 7.79 5.86 16.58; H68 9.40 5.17 16.61; H69 8.06 4.29 17.35; C70 7.51 2.10 15.17; H71 8.43 1.80 15.68; H72 7.18 1.19 14.62; H73 6.72 2.26 15.91; Cl74 3.29 3.47 14.52", "the saddle": "Mo49 3.62 5.16 12.58; Mo52 4.54 2.51 12.63; Mo53 6.38 5.17 12.54; Mo56 7.24 2.57 12.78; Mo57 9.08 5.13 12.60; Mo60 10.00 2.57 12.57; Mo64 1.80 2.59 12.60; Al65 5.91 3.83 14.87; C66 5.86 5.02 16.43; H67 5.01 5.70 16.38; H68 6.77 5.62 16.48; H69 5.79 4.44 17.35; C70 7.27 2.33 15.20; H71 7.92 2.87 15.90; H72 8.00 1.72 14.61; H73 6.69 1.58 15.75; Cl74 3.79 2.72 15.03", "the path's end": "Mo49 3.62 5.16 12.58; Mo52 4.52 2.52 12.66; Mo53 6.37 5.17 12.55; Mo56 7.25 2.58 12.75; Mo57 9.08 5.14 12.59; Mo60 10.00 2.57 12.57; Mo64 1.79 2.58 12.59; Al65 5.97 3.76 14.89; C66 5.96 5.09 16.33; H67 5.11 5.77 16.24; H68 6.87 5.70 16.31; H69 5.90 4.59 17.31; C70 7.38 2.32 15.20; H71 8.05 2.86 15.87; H72 8.09 1.74 14.56; H73 6.85 1.54 15.76; Cl74 3.97 2.59 15.12"}, "notes_on_the_results": {"doubts": ["The prepared surface is metastable. In r²SCAN+rVV10 the step before also gave a product 0.15 eV lower, in which a further proton or ligand had moved."]}, "run_times": ["search for the lowest product with the learned potential PET-MAD and D3(BJ), 2 runs (74 atoms): 83 to 217 s each on 16 vCPUs (AMD EPYC).", "first guesses at the step's saddles with the learned potential PET-MAD and D3(BJ), 2 runs (74 atoms): 168 to 300 s each on 16 vCPUs (AMD EPYC, Intel Xeon).", "relaxations with a learned potential, and not DFT, 2 runs (64 to 74 atoms): 4 to 45 s each on one shared H100.", "checks of the proposed structures with the learned potential PET-MAD and D3(BJ), 3 runs (74 atoms): 15 to 81 s each on 8 vCPUs (AMD EPYC, Intel Xeon).", "r²SCAN+rVV10 relaxation in our DFT code, with the learned potential PET-MAD choosing the steps, 10 runs (64 to 74 atoms): 119 to 453 s each on 16 vCPUs (AMD EPYC, Intel Xeon).", "r²SCAN+rVV10 single point in our DFT code, with a search for lower electronic states, 13 runs (64 to 74 atoms): 494 to 2,062 s each on 16 vCPUs (AMD EPYC, Intel Xeon).", "r²SCAN+rVV10 relaxation of a molecule in our DFT code, with the learned potential PET-MAD choosing the steps, 3 runs (10 atoms): 18 to 28 s each on 8 vCPUs (AMD EPYC).", "r²SCAN+rVV10 single point of a molecule in our DFT code, with a search for lower electronic states, 3 runs (10 atoms): 20 to 76 s each on 8 vCPUs (AMD EPYC, Intel Xeon).", "search for the step's paths with the learned potential PET-MAD and D3(BJ) (74 atoms): 1,221 s on 16 vCPUs (AMD EPYC).", "searches for saddles and their ends with a learned potential, and not DFT, 3 runs (74 atoms): 11 to 130 s each on one shared H100.", "turning groups about their bonds, with no energies: 2 s on 4 vCPUs (Intel Xeon).", "r²SCAN+rVV10 search for saddles and their ends in our DFT code, with the learned potential PET-MAD choosing the steps (74 atoms): 3,317 s on 16 vCPUs (AMD EPYC).", "rev-vdW-DF2 single point of a molecule in our DFT code, with a search for lower electronic states (10 atoms): 15 s on 8 vCPUs (AMD EPYC).", "RPBE single point of a molecule in our DFT code, with a search for lower electronic states (10 atoms): 9 s on 8 vCPUs (AMD EPYC).", "rev-vdW-DF2 single point in our DFT code, with a search for lower electronic states (74 atoms): 502 s on 16 vCPUs (Intel Xeon).", "RPBE single point in our DFT code, with a search for lower electronic states (74 atoms): 490 s on 16 vCPUs (Intel Xeon).", "rev-vdW-DF2 single points on 3 structures in our DFT code, with a search for lower electronic states (74 atoms): 1,126 s on 16 vCPUs (Intel Xeon).", "RPBE single points on 3 structures in our DFT code, with a search for lower electronic states (74 atoms): 995 s on 16 vCPUs (AMD EPYC).", "r²SCAN+rVV10 force constants by finite differences in our DFT code, 4 runs (64 to 74 atoms): 2,588 to 7,399 s each on 16 vCPUs (AMD EPYC, Intel Xeon).", "r²SCAN+rVV10 force constants by finite differences in our DFT code (10 atoms): 191 s on 8 vCPUs (AMD EPYC)."]}